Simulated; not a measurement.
{"step": "CH2CH* → C2H2* + H*", "face": "Rh(100)", "about": "Part of a network of reactions for the thermal atomic layer deposition of Rh on itself. The slab was cut from the crystal at rev-vdW-DF2's lattice (a = 3.811 Å), and is 7.6 Å thick, with its lowest 60% of atoms held. In rev-vdW-DF2 its surface energy is 14% above that of the lowest face that was tried, (111). In rev-vdW-DF2's tests of this slab with Cl, CO and an adatom, a finer k-mesh than the energies' moved an energy of adsorption by up to 0.01 eV (0.6%), a wider cell (where the site was the same) by 0.007 eV (0.4%), and more held layers by 0.02 eV (1.1%), where the percentages are of those energies' mean size.", "method": "Plane-wave PAW DFT in our DFT code. rev-vdW-DF2 made the structures and vibrations, from starts that learned potentials proposed, and r²SCAN+rVV10, optB88-vdW and RPBE are single points on those structures. optB88-vdW is close kin to rev-vdW-DF2, so their agreement shows little, and RPBE has no dispersion, so it binds large fragments too weakly. A star marks what is adsorbed. Each fragment is alone in its cell on a clean face, where a film that grows is crowded and rough. Energies are electronic, with no zero-point energy unless they say so. The slab is Rh80, with its lowest 48 atoms held, in a cell of 1.16 nm² by 22.5 Å, with a dipole correction. Its k-mesh is 2×2 shifted for structures and 3×3 for energies, which are extrapolated from a Gaussian smearing of 0.2 eV. Each energy had a search for lower electronic states. rev-vdW-DF2's also tested for a magnet, and the other methods have spin only where it found one. Wavenumbers are with the slab held still, so by the reduced mass the stretch of a bond to one of its atoms is too low, by up to about half where that atom is much the lighter. Reactants and products are each at their lowest found, and apart, from runs that aren't among those timed here. Atoms count as bonded within 1.22 times the sum of their covalent radii plus 0.1 Å, and hollows of different stacking aren't told apart.", "search": "The learned potential PET-MAD began 18 scans and 40 guesses with the bonds half made, and refined the lowest, which it also tried at 24 other places. Another learned potential climbed from 32 copies of the lowest tops. DFT tried 2 of the lowest paths, and a lower one may exist. Moves between sites and conformers are taken to be faster than the step. One calculator jumped between all these structures, which is the likely cause of any warning on its trajectory's energy.", "known_errors": ["Against 15 barriers of small molecules on Ru, Rh, Ir and NiAl, derived from measurements (three are those of functionals that match molecular beams, one of them RPBE), the mean absolute error was 0.41 eV (46% of the mean size) in rev-vdW-DF2, 0.50 (55%) in r²SCAN+rVV10, 0.35 (39%) in optB88-vdW and 0.16 (18%) in RPBE. On average rev-vdW-DF2 put the 7 from the gas 0.56 eV (77%) too low, the 5 splittings on the surface 0.29 eV (31%) too low and the 3 recombinations 0.28 eV (22%) too high. In rev-vdW-DF2, 29 differences between them of over 0.2 eV (0.87 on average) were 58% off, and 86% had the right sign. So rev-vdW-DF2 missed our pass mark (0.2 eV and 25%, with differences under 50% off and 85% right in sign). RPBE met it. Trends between faces are barely tested. No measured case had a halogen, a precursor or a large ligand, or was on Mo or a silicide.", "A random 162 steps were searched again on PET-MAD alone, about three times as hard and from another seed. In rev-vdW-DF2 its top was over 0.1 eV lower (about 14% of a typical barrier) in 24, and that much higher in 11. Only 10 of the lower ones were converged saddles that lead to the products, and those were at most 0.5 eV lower.", "As a test of the program alone, VASP made r²SCAN+rVV10 single points on the same structures for 1099 steps of smaller fragments without spin. Its barriers differed from our DFT code's by a mean 0.004 eV (0.6% of their mean size), and by at most 0.03."], "outcome": "The top is a saddle that was converged on DFT's forces, with a negative curvature along its mode. DFT relaxations from its two sides gave the structures before and after it. Those could stop at 0.05 eV/Å, so either may be a shelf and no true minimum.", "top_above_the_reactants_eV": {"rev-vdW-DF2": 0.1, "r²SCAN+rVV10": 0.09, "optB88-vdW": 0.12, "RPBE": 0.12, "range": "0.03 eV, 28% of their mean size (0.03 eV without RPBE)"}, "reaction_energy_eV": {"rev-vdW-DF2": -0.6, "r²SCAN+rVV10": -0.66, "optB88-vdW": -0.59, "RPBE": -0.56, "range": "0.10 eV, 17% of their mean size (0.07 eV without RPBE)", "signs": "agree"}, "rates": {"about": "By transition-state theory, at kT/h over the highest in free energy of the top and the two sides, with no tunnelling, diffusion or count of equivalent paths. Where two fragments meet, a constant is per site, and is to be multiplied by both coverages. The adsorbate's atoms vibrate harmonically on a rigid slab, with imaginary modes and those under 50 cm⁻¹ raised to that, which understates the entropy of what is loosely bound.", "°C": [200, 300, 400], "forward": {"rev-vdW-DF2_zero_point_change_to_the_top_eV": -0.08, "rev-vdW-DF2_prefactor_over_the_top_at_300_°C_per_s": "9.0e+12", "log10_rate_constant_per_s": {"rev-vdW-DF2": [12.7, 12.8, 12.9], "r²SCAN+rVV10": [12.8, 12.9, 12.9], "optB88-vdW": [12.4, 12.6, 12.7], "RPBE": [12.5, 12.6, 12.7], "range": [0.4, 0.3, 0.2], "range_without_RPBE": [0.4, 0.3, 0.2]}}, "backward": {"rev-vdW-DF2_zero_point_change_to_the_top_eV": 0.0, "rev-vdW-DF2_prefactor_over_the_top_at_300_°C_per_s": "6.1e+12", "log10_rate_constant_per_s": {"rev-vdW-DF2": [5.3, 6.6, 7.6], "r²SCAN+rVV10": [4.7, 6.2, 7.2], "optB88-vdW": [5.1, 6.5, 7.4], "RPBE": [5.5, 6.8, 7.7], "range": [0.8, 0.6, 0.5], "range_without_RPBE": [0.6, 0.4, 0.4]}}}, "in_rev-vdW-DF2": {"apart": {"CH2CH*": "C to 2 Rh (×2); H to 1 Rh", "C2H2*": "C to 2 Rh (×2)", "H*": "H to 2 Rh"}, "along_the_path": {"before": {"eV_against_the_top_on_the_structures_mesh": -0.09, "parting_C3–H4_Å": 1.2, "bonded": "C to 2 Rh (×2); H to 1 Rh"}, "top": {"eV_against_the_top_on_the_structures_mesh": 0.0, "parting_C3–H4_Å": 1.51, "bonded": "C to 2 Rh (×2); H to 1 Rh"}, "after": {"eV_against_the_top_on_the_structures_mesh": -0.68, "parting_C3–H4_Å": 2.65, "bonded": "C to 2 Rh (×2); H to 2 Rh"}}, "at_the_top": {"bonds_to_the_slab_Å": {"C1–Rh(s)": [2.04, 2.06], "C3–Rh(s)": [2.08, 2.15], "H4–Rh(s)": [1.62]}, "own_bonds_Å": {"C1–H2": 1.1, "C1–C3": 1.44, "C3–H5": 1.1}, "bader_charge_e": -0.29, "bader_charges_e": {"C1": -0.22, "H2": 0.06, "C3": -0.21, "H4": 0.01, "H5": 0.07}, "work_function_eV": {"clean": 5.37, "with_it": 5.03}, "d_band_centre_of_the_bonded_atoms_when_clean_eV": -1.69, "largest_move_of_a_slab_atom_Å": 0.13, "wavenumbers_cm-1": "744i 224 295 346 458 523 547 697 861 1001 1112 1138 1873 2933 2951", "structure_Å": "C1 0.00 0.00 1.50; H2 0.04 -0.60 2.43; C3 0.07 1.44 1.57; H4 -1.27 2.12 1.74; H5 0.38 1.91 2.52; Rh(s) -1.32 -0.62 0.08; Rh(s) 1.35 -0.62 0.07; Rh(s) -1.37 2.10 0.12; Rh(s) 1.35 2.08 0.06"}}, "run_times": ["a search for a fragment's poses with the learned potential PET-MAD (85 atoms): 205 s on 16 vCPUs (AMD EPYC).", "a search for a step's saddles with the learned potential PET-MAD (85 atoms): 574 s on 16 vCPUs (AMD EPYC).", "rev-vdW-DF2 search for a saddle and its ends in our DFT code, with the learned potential PET-MAD choosing the steps (85 atoms): 1,852 s on 16 vCPUs (Intel Xeon).", "rev-vdW-DF2 relaxation of a slab in our DFT code (80 atoms): 67 s on 16 vCPUs (Intel Xeon).", "rev-vdW-DF2 single point on a slab in our DFT code, with a search for lower electronic states, 3 runs (80 to 85 atoms): 26 to 569 s each on 16 vCPUs (AMD EPYC, Intel Xeon).", "r²SCAN+rVV10 single point on a slab in our DFT code, with a search for lower electronic states, 2 runs (80 to 85 atoms): 171 to 309 s each on 16 vCPUs (AMD EPYC, Intel Xeon).", "optB88-vdW single point on a slab in our DFT code, with a search for lower electronic states, 2 runs (80 to 85 atoms): 98 to 175 s each on 16 vCPUs (Intel Xeon).", "RPBE single point on a slab in our DFT code, with a search for lower electronic states, 2 runs (80 to 85 atoms): 41 to 46 s each on 16 vCPUs (AMD EPYC, Intel Xeon).", "searches for saddles and their ends with a learned potential, and not DFT (85 atoms): 20 s on one shared H100.", "rev-vdW-DF2 force constants of an adsorbate by finite differences in our DFT code (85 atoms): 759 s on 16 vCPUs (AMD EPYC)."]}